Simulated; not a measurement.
{"pair": "As–Y", "atomic_numbers": [33, 39], "series": ["Short-range repulsion between As and another atom", "Short-range repulsion between Y and another atom"], "about": "The energy of two neutral atoms as they're pushed together, over that of the separate atoms in the same method. It sets how an ion scatters and slows in plasma etching, sputtering and implantation. Each value is that of the lowest electronic state found with the nuclei at rest. A real collision can be too fast to stay in that state, and can eject electrons, and in a solid the neighbours change the last few eV.", "method": "All-electron calculations in PySCF, spin-unrestricted, with scalar relativity (spin-free X2C), Gaussian nuclei, density fitting and no spin–orbit coupling. The basis is Dyall's uncontracted all-electron triple-zeta one, to which we added even-tempered diffuse functions, and d and f functions in its gaps. It has no counterpoise correction. Of the functionals, r²SCAN is the main one, and only ωB97M-V has a term for dispersion.", "search": "At each distance r²SCAN searched the spins and the numbers of filled σ, π, δ and φ orbitals, in the like double-zeta basis, with real orbitals and the symmetry C2v. It moved one electron at a time, tried the neighbouring distances' configurations and orbitals, and tried opposite spins on the two atoms. The other methods ranked up to twelve of its configurations within 2 eV of its lowest, in that basis. Its own lowest few and each of theirs were then run in the triple-zeta basis, where each method gives its lowest. They all start from r²SCAN's orbitals, so they can miss a state that it puts higher or lacks, as where Hartree–Fock would part the two spins further, or slide into another of the same symmetry. No solution's stability was tested, so one may be a saddle point, and too high. For each free atom, up to eight within 2 eV were run in every method. A d-block atom was also run from every high-spin filling of its s and d orbitals, and of their hybrids. Under about 100 eV, Hartree–Fock then made a like search of its own for the pair, and gives the lower of its two results. MP2 and CCSD(T) weren't run on that search's states.", "correlated_methods": "CCSD(T) is unrestricted MP2 in the triple-zeta basis, plus the difference between CCSD(T) and MP2 in the double-zeta one, without its highest empty orbitals. For the pair it's the lowest over the configurations that are lowest in r²SCAN, ωB97M-V or MP2. A run with an amplitude over 0.6 has broken down, and isn't counted, for the pair or for an atom. CCSD(T) also needs the same Hartree–Fock determinant in both bases. So under 100 eV it isn't given where a jump in the difference between their MP2 correlation energies suggests otherwise, as at about 0.2% of points. MP2 and CCSD(T) correlate the outer 26 of the 72 electrons, and are given only at distances where a gap still lies between those and the rest. In MP2 tests of four heavy pairs that freeze shallow shells, that raised the repulsion by up to 4% at 20 to 110 eV, and by up to 16% at a few eV.", "formulas": "ZBL, Kr–C and Molière aren't calculations of this pair. They're the general screened Coulomb formulas that simulators of sputtering and implantation use, with the last two on Firsov's screening length, as in SDTrimSP's manual (Mutzke et al., report IPP 2019-02).", "numerical_checks": "A sample of 89 pairs was searched again, about twice as widely. Atoms with open d shells are the hardest to search, and there is one such atom in 39 of those pairs, and two in 14. Of the sample's 1845 distances, the second search was over 0.05 eV lower at 5 (at worst by 0.08 eV, for Mg–La at 2.2 Å, or 4% of its energy of 2.11 eV), and the first at 4 (at worst by 0.12 eV, for Br–Zr at 2 Å, or 7.1% of its energy of -1.67 eV). At 24 test geometries of 12 pairs, a much finer grid, exact integrals on the same density, and dropping fewer nearly dependent functions each moved r²SCAN's repulsion by at most 0.004 eV, and at most 0.7%.", "lab_check": "This sort of pair hasn't been checked against measurements, which we have only for pairs of noble gases. Pairs of noble gases missed our check against 26 curves of 14 pairs, which were fitted to the scattering of fast beams between 1954 and 1974, and mostly come from one review (Leonas, Sov. Phys. Usp. 15, 266 (1973)). At the middles of those curves, from 0.4 to 78 eV, r²SCAN's closest approach is off by a mean 5.4% (the mark was 5%, the signed mean is +3.7% and the worst 13%), CCSD(T)'s by 5.4% and the ZBL formula's by 9.7%. In its changes between pairs, of a mean 0.61 Å, r²SCAN is off by 21% (the mark was a third), with the right sign in 219 of the 222 over 0.1 Å.", "doubts": ["Some of these results are doubtful; see the notes after them."], "free_atoms_in_r²SCAN": {"As": {"spin": 3, "highest_filled_level_eV": -6.31}, "Y": {"spin": 1, "highest_filled_level_eV": -3.2}}, "energies_eV": [{"distance_Å": 0.3, "r²SCAN": 8222.4, "LDA": 8202.2, "PBE0": 8217.4, "ωB97M-V": 8222.6, "Hartree–Fock": 8231.3, "ZBL": 8322.8, "Kr–C": 8133.1, "Molière": 8510.7}, {"distance_Å": 0.35, "r²SCAN": 5556.2, "LDA": 5539.1, "PBE0": 5554.1, "ωB97M-V": 5558.1, "Hartree–Fock": 5572.1, "ZBL": 5606.4, "Kr–C": 5492.0, "Molière": 5994.6}, {"distance_Å": 0.4, "r²SCAN": 3848.9, "LDA": 3834.5, "PBE0": 3846.2, "ωB97M-V": 3850.1, "Hartree–Fock": 3859.1, "MP2": 3854.2, "CCSD(T)": 3855.4, "ZBL": 3906.9, "Kr–C": 3826.8, "Molière": 4357.6}, {"distance_Å": 0.45, "r²SCAN": 2752.9, "LDA": 2741.0, "PBE0": 2750.7, "ωB97M-V": 2754.2, "Hartree–Fock": 2761.4, "MP2": 2757.1, "CCSD(T)": 2758.3, "ZBL": 2797.7, "Kr–C": 2734.6, "Molière": 3240.0}, {"distance_Å": 0.5, "r²SCAN": 2039.5, "LDA": 2029.6, "PBE0": 2038.0, "ωB97M-V": 2040.8, "Hartree–Fock": 2047.9, "MP2": 2043.5, "CCSD(T)": 2044.6, "ZBL": 2048.4, "Kr–C": 1995.6, "Molière": 2449.4}, {"distance_Å": 0.6, "r²SCAN": 1110.6, "LDA": 1103.8, "PBE0": 1109.9, "ωB97M-V": 1111.9, "Hartree–Fock": 1116.5, "MP2": 1112.0, "CCSD(T)": 1113.0, "ZBL": 1156.8, "Kr–C": 1117.8, "Molière": 1450.1}, {"distance_Å": 0.7, "r²SCAN": 625.5, "LDA": 620.6, "PBE0": 625.3, "ωB97M-V": 626.9, "Hartree–Fock": 630.5, "MP2": 626.0, "CCSD(T)": 627.0, "ZBL": 688.4, "Kr–C": 659.8, "Molière": 886.6}, {"distance_Å": 0.8, "r²SCAN": 378.9, "LDA": 374.9, "PBE0": 379.0, "ωB97M-V": 380.2, "Hartree–Fock": 383.9, "MP2": 379.2, "CCSD(T)": 380.3, "ZBL": 425.9, "Kr–C": 404.9, "Molière": 554.2}, {"distance_Å": 0.9, "r²SCAN": 242.1, "LDA": 238.6, "PBE0": 242.2, "ωB97M-V": 243.3, "Hartree–Fock": 247.3, "MP2": 242.5, "CCSD(T)": 243.6, "ZBL": 271.6, "Kr–C": 255.8, "Molière": 352.2}, {"distance_Å": 1.0, "r²SCAN": 159.1, "LDA": 156.0, "PBE0": 159.2, "ωB97M-V": 160.1, "Hartree–Fock": 164.4, "MP2": 159.5, "CCSD(T)": 160.6, "ZBL": 177.6, "Kr–C": 165.2, "Molière": 226.6}, {"distance_Å": 1.1, "r²SCAN": 105.5, "LDA": 102.7, "PBE0": 105.6, "ωB97M-V": 106.5, "Hartree–Fock": 110.6, "MP2": 105.9, "CCSD(T)": 107.1, "ZBL": 118.6, "Kr–C": 108.5, "Molière": 147.3}, {"distance_Å": 1.2, "r²SCAN": 69.73, "LDA": 67.41, "PBE0": 70.02, "ωB97M-V": 70.81, "Hartree–Fock": 74.4, "MP2": 70.31, "CCSD(T)": 71.2, "ZBL": 80.72, "Kr–C": 72.19, "Molière": 96.53}, {"distance_Å": 1.3, "r²SCAN": 45.99, "LDA": 43.98, "PBE0": 46.28, "ωB97M-V": 46.98, "Hartree–Fock": 50.33, "MP2": 46.57, "CCSD(T)": 47.31, "ZBL": 55.89, "Kr–C": 48.52, "Molière": 63.71}, {"distance_Å": 1.4, "r²SCAN": 30.37, "LDA": 28.31, "PBE0": 30.65, "ωB97M-V": 30.92, "Hartree–Fock": 34.41, "MP2": 30.77, "CCSD(T)": 31.24, "ZBL": 39.32, "Kr–C": 32.87, "Molière": 42.3}, {"distance_Å": 1.5, "r²SCAN": 19.83, "LDA": 18.04, "PBE0": 19.93, "ωB97M-V": 20.43, "Hartree–Fock": 23.27, "MP2": 20.1, "CCSD(T)": 20.73, "ZBL": 28.06, "Kr–C": 22.42, "Molière": 28.23}, {"distance_Å": 1.6, "r²SCAN": 12.32, "LDA": 10.7, "PBE0": 12.43, "ωB97M-V": 12.93, "Hartree–Fock": 15.61, "MP2": 12.66, "CCSD(T)": 13.19, "ZBL": 20.29, "Kr–C": 15.37, "Molière": 18.92}, {"distance_Å": 1.8, "r²SCAN": 3.679, "LDA": 2.316, "PBE0": 3.785, "ωB97M-V": 4.275, "Hartree–Fock": 6.643, "MP2": 4.015, "CCSD(T)": 4.444, "ZBL": 10.99, "Kr–C": 7.321, "Molière": 8.6}, {"distance_Å": 2.0, "r²SCAN": -0.693, "LDA": -1.941, "PBE0": -0.525, "ωB97M-V": -0.093, "Hartree–Fock": 2.218, "MP2": -0.58, "CCSD(T)": -0.053, "ZBL": 6.19, "Kr–C": 3.535, "Molière": 3.957}, {"distance_Å": 2.2, "r²SCAN": -2.52, "LDA": -3.684, "PBE0": -2.347, "ωB97M-V": -1.883, "Hartree–Fock": 0.137, "MP2": -2.476, "CCSD(T)": -2.028, "ZBL": 3.598, "Kr–C": 1.725, "Molière": 1.839}], "closest_approach": {"about": "The turning point of a head-on collision with that energy in the centre-of-mass frame, by interpolating each method's energies.", "values": [{"energy_eV": 1, "distance_Å": {"r²SCAN": 1.902, "LDA": 1.848, "PBE0": 1.909, "ωB97M-V": 1.932, "Hartree–Fock": 2.077, "MP2": 1.911, "CCSD(T)": 1.937, "ZBL": 2.708, "Kr–C": 2.354, "Molière": 2.361}, "formulas'_errors_in_%_of_r²SCAN's_distance": {"ZBL": 42.3, "Kr–C": 23.7, "Molière": 24.1}, "of_the_methods_but_Hartree–Fock": {"spread_in_%_of_r²SCAN's_distance": 4.7, "against_ZBL": "all stop the atoms closer together"}}, {"energy_eV": 3, "distance_Å": {"r²SCAN": 1.823, "LDA": 1.777, "PBE0": 1.827, "ωB97M-V": 1.844, "Hartree–Fock": 1.956, "MP2": 1.834, "CCSD(T)": 1.85, "ZBL": 2.269, "Kr–C": 2.046, "Molière": 2.072}, "formulas'_errors_in_%_of_r²SCAN's_distance": {"ZBL": 24.5, "Kr–C": 12.2, "Molière": 13.7}, "of_the_methods_but_Hartree–Fock": {"spread_in_%_of_r²SCAN's_distance": 4.0, "against_ZBL": "all stop the atoms closer together"}}, {"energy_eV": 10, "distance_Å": {"r²SCAN": 1.641, "LDA": 1.612, "PBE0": 1.643, "ωB97M-V": 1.653, "Hartree–Fock": 1.708, "MP2": 1.648, "CCSD(T)": 1.658, "ZBL": 1.832, "Kr–C": 1.715, "Molière": 1.761}, "formulas'_errors_in_%_of_r²SCAN's_distance": {"ZBL": 11.6, "Kr–C": 4.5, "Molière": 7.3}, "of_the_methods_but_Hartree–Fock": {"spread_in_%_of_r²SCAN's_distance": 2.8, "against_ZBL": "all stop the atoms closer together"}}, {"energy_eV": 30, "distance_Å": {"r²SCAN": 1.403, "LDA": 1.387, "PBE0": 1.405, "ωB97M-V": 1.407, "Hartree–Fock": 1.435, "MP2": 1.406, "CCSD(T)": 1.41, "ZBL": 1.48, "Kr–C": 1.424, "Molière": 1.485}, "formulas'_errors_in_%_of_r²SCAN's_distance": {"ZBL": 5.5, "Kr–C": 1.5, "Molière": 5.8}, "of_the_methods_but_Hartree–Fock": {"spread_in_%_of_r²SCAN's_distance": 1.6, "against_ZBL": "all stop the atoms closer together"}}, {"energy_eV": 100, "distance_Å": {"r²SCAN": 1.113, "LDA": 1.106, "PBE0": 1.113, "ωB97M-V": 1.115, "Hartree–Fock": 1.125, "MP2": 1.114, "CCSD(T)": 1.117, "ZBL": 1.144, "Kr–C": 1.12, "Molière": 1.192}, "formulas'_errors_in_%_of_r²SCAN's_distance": {"ZBL": 2.8, "Kr–C": 0.6, "Molière": 7.0}, "of_the_methods_but_Hartree–Fock": {"spread_in_%_of_r²SCAN's_distance": 0.9, "against_ZBL": "all stop the atoms closer together"}}, {"energy_eV": 300, "distance_Å": {"r²SCAN": 0.851, "LDA": 0.848, "PBE0": 0.851, "ωB97M-V": 0.852, "Hartree–Fock": 0.855, "MP2": 0.851, "CCSD(T)": 0.852, "ZBL": 0.877, "Kr–C": 0.865, "Molière": 0.936}, "formulas'_errors_in_%_of_r²SCAN's_distance": {"ZBL": 3.1, "Kr–C": 1.6, "Molière": 10.0}, "of_the_methods_but_Hartree–Fock": {"spread_in_%_of_r²SCAN's_distance": 0.4, "against_ZBL": "all stop the atoms closer together"}}, {"energy_eV": 1000, "distance_Å": {"r²SCAN": 0.618, "LDA": 0.617, "PBE0": 0.618, "ωB97M-V": 0.618, "Hartree–Fock": 0.619, "MP2": 0.618, "CCSD(T)": 0.618, "ZBL": 0.627, "Kr–C": 0.62, "Molière": 0.675}, "formulas'_errors_in_%_of_r²SCAN's_distance": {"ZBL": 1.5, "Kr–C": 0.4, "Molière": 9.3}, "of_the_methods_but_Hartree–Fock": {"spread_in_%_of_r²SCAN's_distance": 0.2, "against_ZBL": "all stop the atoms closer together"}}, {"energy_eV": 3000, "distance_Å": {"r²SCAN": 0.4367, "LDA": 0.436, "PBE0": 0.4365, "ωB97M-V": 0.4367, "Hartree–Fock": 0.4371, "MP2": 0.4368, "CCSD(T)": 0.4369, "ZBL": 0.4392, "Kr–C": 0.4359, "Molière": 0.4635}, "formulas'_errors_in_%_of_r²SCAN's_distance": {"ZBL": 0.6, "Kr–C": -0.2, "Molière": 6.1}, "of_the_methods_but_Hartree–Fock": {"spread_in_%_of_r²SCAN's_distance": 0.2, "against_ZBL": "all stop the atoms closer together"}}]}, "momentum_transfer_cross_section": {"about": "The classical scattering integral of 1 − cos θ over the impact area, at that energy in the centre-of-mass frame, by our own quadrature. A calculated curve counts only where it's positive, so the pair's attraction is left out. The nuclear stopping is the energy that the moving atom loses to one at rest, integrated over the impact area, and so is that area times half its loss in a head-on collision. It's for the elements' mean masses, and leaves out electronic stopping.", "values": [{"energy_eV": 100, "area_Å²": {"r²SCAN": 4.55, "LDA": 4.5, "PBE0": 4.56, "ωB97M-V": 4.58, "Hartree–Fock": 4.67, "MP2": 4.57, "CCSD(T)": 4.59, "ZBL": 4.8, "Kr–C": 4.57, "Molière": 5.1}, "formulas'_errors_in_%_of_r²SCAN's_area": {"ZBL": 5.4, "Kr–C": 0.3, "Molière": 12.0}, "nuclear_stopping": {"As on Y": {"energy_in_the_laboratory_eV": 184, "eV_Å²": {"r²SCAN": 417.0, "ZBL": 439.0}}, "Y on As": {"energy_in_the_laboratory_eV": 219, "eV_Å²": {"r²SCAN": 494.0, "ZBL": 521.0}}}}, {"energy_eV": 300, "area_Å²": {"r²SCAN": 2.77, "LDA": 2.75, "PBE0": 2.77, "ωB97M-V": 2.78, "Hartree–Fock": 2.8, "MP2": 2.77, "CCSD(T)": 2.78, "ZBL": 2.9, "Kr–C": 2.81, "Molière": 3.25}, "formulas'_errors_in_%_of_r²SCAN's_area": {"ZBL": 4.7, "Kr–C": 1.5, "Molière": 17.5}, "nuclear_stopping": {"As on Y": {"energy_in_the_laboratory_eV": 553, "eV_Å²": {"r²SCAN": 760.0, "ZBL": 795.0}}, "Y on As": {"energy_in_the_laboratory_eV": 656, "eV_Å²": {"r²SCAN": 901.0, "ZBL": 943.0}}}}, {"energy_eV": 1000, "area_Å²": {"r²SCAN": 1.47, "LDA": 1.46, "PBE0": 1.47, "ωB97M-V": 1.47, "Hartree–Fock": 1.47, "MP2": 1.47, "CCSD(T)": 1.47, "ZBL": 1.54, "Kr–C": 1.5, "Molière": 1.79}, "formulas'_errors_in_%_of_r²SCAN's_area": {"ZBL": 4.9, "Kr–C": 2.5, "Molière": 21.7}, "nuclear_stopping": {"As on Y": {"energy_in_the_laboratory_eV": 1843, "eV_Å²": {"r²SCAN": 1340.0, "ZBL": 1410.0}}, "Y on As": {"energy_in_the_laboratory_eV": 2187, "eV_Å²": {"r²SCAN": 1590.0, "ZBL": 1670.0}}}}, {"energy_eV": 3000, "area_Å²": {"r²SCAN": 0.78, "LDA": 0.778, "PBE0": 0.779, "ωB97M-V": 0.78, "Hartree–Fock": 0.781, "MP2": 0.781, "CCSD(T)": 0.781, "ZBL": 0.789, "Kr–C": 0.775, "Molière": 0.903}, "formulas'_errors_in_%_of_r²SCAN's_area": {"ZBL": 1.2, "Kr–C": -0.6, "Molière": 15.7}, "nuclear_stopping": {"As on Y": {"energy_in_the_laboratory_eV": 5528, "eV_Å²": {"r²SCAN": 2140.0, "ZBL": 2160.0}}, "Y on As": {"energy_in_the_laboratory_eV": 6560, "eV_Å²": {"r²SCAN": 2540.0, "ZBL": 2570.0}}}}]}, "electronic_states": {"about": "In r²SCAN. The screening is the energy as a share of the bare nuclei's repulsion. The spin is the excess of electrons with one spin over those with the other, or 2S. Where S² is well over S(S + 1), the determinant mixes several spin states, and its spin needn't be the true ground state's. Other methods' spins are given where their lowest configuration's differs. A dipole is positive if the second atom's end is. The next configuration's energy is over the lowest's, and is given only where one that was run lies within 1 eV. It has to differ in its numbers of σ, π, δ or φ electrons, or of doubly filled orbitals.", "values": [{"distance_Å": 0.3, "screening": 0.133, "electrons": "28 σ, 32 π, 12 δ", "spin": 0, "S²": 0.0, "highest_filled_level_eV": -4.36, "dipole_D": -0.52, "starts_tried": 6}, {"distance_Å": 0.35, "screening": 0.105, "electrons": "28 σ, 32 π, 12 δ", "spin": 0, "S²": 0.0, "highest_filled_level_eV": -3.04, "dipole_D": -3.77, "spin_in_other_methods": {"Hartree–Fock": 2}, "starts_tried": 10}, {"distance_Å": 0.4, "screening": 0.0831, "electrons": "28 σ, 32 π, 12 δ", "spin": 0, "S²": 0.0, "highest_filled_level_eV": -3.4, "dipole_D": 2.3, "starts_tried": 11}, {"distance_Å": 0.45, "screening": 0.0668, "electrons": "28 σ, 32 π, 12 δ", "spin": 0, "S²": 0.0, "highest_filled_level_eV": -4.4, "dipole_D": 2.47, "starts_tried": 12}, {"distance_Å": 0.5, "screening": 0.055, "electrons": "28 σ, 32 π, 12 δ", "spin": 0, "S²": 0.0, "highest_filled_level_eV": -4.93, "dipole_D": 2.08, "starts_tried": 9}, {"distance_Å": 0.6, "screening": 0.036, "electrons": "30 σ, 32 π, 10 δ", "spin": 2, "S²": 2.01, "highest_filled_level_eV": -4.18, "dipole_D": 3.18, "next_configuration_eV": 0.3, "starts_tried": 20}, {"distance_Å": 0.7, "screening": 0.0236, "electrons": "30 σ, 32 π, 10 δ", "spin": 2, "S²": 2.0, "highest_filled_level_eV": -4.41, "dipole_D": 3.36, "next_configuration_eV": 0.83, "starts_tried": 19}, {"distance_Å": 0.8, "screening": 0.0164, "electrons": "30 σ, 32 π, 10 δ", "spin": 2, "S²": 2.0, "highest_filled_level_eV": -4.01, "dipole_D": 3.58, "next_configuration_eV": 0.78, "starts_tried": 18}, {"distance_Å": 0.9, "screening": 0.0118, "electrons": "30 σ, 32 π, 10 δ", "spin": 2, "S²": 2.0, "highest_filled_level_eV": -3.48, "dipole_D": 3.64, "next_configuration_eV": 0.73, "starts_tried": 18}, {"distance_Å": 1.0, "screening": 0.00858, "electrons": "30 σ, 32 π, 10 δ", "spin": 2, "S²": 2.01, "highest_filled_level_eV": -2.94, "dipole_D": 3.58, "next_configuration_eV": 0.66, "starts_tried": 17}, {"distance_Å": 1.1, "screening": 0.00626, "electrons": "30 σ, 32 π, 10 δ", "spin": 2, "S²": 2.01, "highest_filled_level_eV": -2.47, "dipole_D": 3.46, "next_configuration_eV": 0.09, "starts_tried": 17}, {"distance_Å": 1.2, "screening": 0.00452, "electrons": "31 σ, 32 π, 9 δ", "spin": 2, "S²": 2.0, "highest_filled_level_eV": -3.38, "dipole_D": 1.12, "next_configuration_eV": 0.54, "starts_tried": 17}, {"distance_Å": 1.3, "screening": 0.00323, "electrons": "31 σ, 32 π, 9 δ", "spin": 2, "S²": 2.0, "highest_filled_level_eV": -3.37, "dipole_D": 1.51, "spin_in_other_methods": {"MP2": 0, "CCSD(T)": 0}, "next_configuration_eV": 0.87, "starts_tried": 15}, {"distance_Å": 1.4, "screening": 0.00229, "electrons": "31 σ, 32 π, 9 δ", "spin": 2, "S²": 2.0, "highest_filled_level_eV": -2.96, "dipole_D": 1.77, "spin_in_other_methods": {"LDA": 0, "ωB97M-V": 0, "MP2": 0, "CCSD(T)": 0}, "next_configuration_eV": 0.42, "starts_tried": 16}, {"distance_Å": 1.5, "screening": 0.00161, "electrons": "32 σ, 32 π, 8 δ", "spin": 2, "S²": 2.0, "highest_filled_level_eV": -3.3, "dipole_D": 0.0, "next_configuration_eV": 0.28, "starts_tried": 15}, {"distance_Å": 1.6, "screening": 0.00106, "electrons": "32 σ, 32 π, 8 δ", "spin": 2, "S²": 2.0, "highest_filled_level_eV": -3.68, "dipole_D": 1.1, "next_configuration_eV": 1.0, "starts_tried": 13}, {"distance_Å": 1.8, "screening": 0.000357, "electrons": "32 σ, 32 π, 8 δ", "spin": 2, "S²": 2.01, "highest_filled_level_eV": -3.7, "dipole_D": 2.7, "next_configuration_eV": 0.04, "starts_tried": 15}, {"distance_Å": 2.0, "screening": -7.48e-05, "electrons": "32 σ, 32 π, 8 δ", "spin": 0, "S²": 0.0, "highest_filled_level_eV": -3.86, "dipole_D": 5.21, "next_configuration_eV": 0.36, "starts_tried": 14}, {"distance_Å": 2.2, "screening": -0.000299, "electrons": "32 σ, 32 π, 8 δ", "spin": 0, "S²": 0.0, "highest_filled_level_eV": -4.24, "dipole_D": 6.36, "next_configuration_eV": 0.55, "starts_tried": 15}]}, "convergence_with_the_basis": [{"distance_Å": 0.45, "r²SCAN_eV": {"double_zeta": 2775.7, "triple_zeta": 2752.9, "quadruple_zeta": 2749.5}, "triple_over_quadruple_in_%": 0.1}, {"distance_Å": 0.9, "r²SCAN_eV": {"double_zeta": 243.1, "triple_zeta": 242.1, "quadruple_zeta": 241.2}, "triple_over_quadruple_in_%": 0.4}, {"distance_Å": 1.4, "r²SCAN_eV": {"double_zeta": 30.47, "triple_zeta": 30.37, "quadruple_zeta": 30.23}, "triple_over_quadruple_in_%": 0.5}, {"distance_Å": 1.8, "r²SCAN_eV": {"double_zeta": 3.675, "triple_zeta": 3.679, "quadruple_zeta": 3.648}, "triple_over_quadruple_in_%": 0.8}], "against_VASP": {"about": "How close VASP's PAW files can come. These are other runs than those above: r²SCAN without spin and with Fermi smearing of 0.3 eV, for the pair and its atoms, so that both codes treat spin and occupations alike. The values are free energies. VASP had its PBE-made files, a cubic box of 11 Å and the stated cutoff. Its error is against PySCF with all electrons, and includes those of its frozen cores, its overlapping spheres, its cutoff and its box, and that of PySCF's basis. The box's reached 3.5% in tests with Cs, at 3 eV. VASP's error is given as a percentage only where the all-electron repulsion is over 3 eV. A null is a run that didn't converge or finish, as VASP's may not where its spheres overlap far.", "values": [{"distance_Å": 1.0, "all_electrons_eV": 158.3, "VASP_eV": {"As and Y_sv at 400 eV": 106.7, "As_d and Y_sv at 400 eV": 203.7, "As_sv_GW and Y_sv_GW at 900 eV": 176.8}, "error_in_%": {"As and Y_sv at 400 eV": -32.6, "As_d and Y_sv at 400 eV": 28.7, "As_sv_GW and Y_sv_GW at 900 eV": 11.7}}, {"distance_Å": 1.1, "all_electrons_eV": 104.5, "VASP_eV": {"As and Y_sv at 400 eV": 73.33, "As_d and Y_sv at 400 eV": 126.8, "As_sv_GW and Y_sv_GW at 900 eV": 110.3}, "error_in_%": {"As and Y_sv at 400 eV": -29.9, "As_d and Y_sv at 400 eV": 21.3, "As_sv_GW and Y_sv_GW at 900 eV": 5.5}}, {"distance_Å": 1.2, "all_electrons_eV": 68.92, "VASP_eV": {"As and Y_sv at 400 eV": 50.95, "As_d and Y_sv at 400 eV": 79.1, "As_sv_GW and Y_sv_GW at 900 eV": 70.39}, "error_in_%": {"As and Y_sv at 400 eV": -26.1, "As_d and Y_sv at 400 eV": 14.8, "As_sv_GW and Y_sv_GW at 900 eV": 2.1}}, {"distance_Å": 1.3, "all_electrons_eV": 45.21, "VASP_eV": {"As and Y_sv at 400 eV": 35.74, "As_d and Y_sv at 400 eV": 49.32, "As_sv_GW and Y_sv_GW at 900 eV": 45.49}, "error_in_%": {"As and Y_sv at 400 eV": -20.9, "As_d and Y_sv at 400 eV": 9.1, "As_sv_GW and Y_sv_GW at 900 eV": 0.6}}, {"distance_Å": 1.4, "all_electrons_eV": 29.43, "VASP_eV": {"As and Y_sv at 400 eV": 24.92, "As_d and Y_sv at 400 eV": 30.53, "As_sv_GW and Y_sv_GW at 900 eV": 29.43}, "error_in_%": {"As and Y_sv at 400 eV": -15.3, "As_d and Y_sv at 400 eV": 3.7, "As_sv_GW and Y_sv_GW at 900 eV": 0.0}}, {"distance_Å": 1.5, "all_electrons_eV": 18.81, "VASP_eV": {"As and Y_sv at 400 eV": 16.87, "As_d and Y_sv at 400 eV": 18.61, "As_sv_GW and Y_sv_GW at 900 eV": 18.77}, "error_in_%": {"As and Y_sv at 400 eV": -10.3, "As_d and Y_sv at 400 eV": -1.0, "As_sv_GW and Y_sv_GW at 900 eV": -0.2}}, {"distance_Å": 1.6, "all_electrons_eV": 11.44, "VASP_eV": {"As and Y_sv at 400 eV": 10.74, "As_d and Y_sv at 400 eV": 10.95, "As_sv_GW and Y_sv_GW at 900 eV": 11.41}, "error_in_%": {"As and Y_sv at 400 eV": -6.1, "As_d and Y_sv at 400 eV": -4.2, "As_sv_GW and Y_sv_GW at 900 eV": -0.3}}, {"distance_Å": 1.8, "all_electrons_eV": 2.528, "VASP_eV": {"As and Y_sv at 400 eV": 2.55, "As_d and Y_sv at 400 eV": 2.366, "As_sv_GW and Y_sv_GW at 900 eV": 2.512}}, {"distance_Å": 2.0, "all_electrons_eV": -1.79, "VASP_eV": {"As and Y_sv at 400 eV": -1.748, "As_d and Y_sv at 400 eV": -1.769, "As_sv_GW and Y_sv_GW at 900 eV": -1.782}}, {"distance_Å": 2.2, "all_electrons_eV": -3.608, "VASP_eV": {"As and Y_sv at 400 eV": -3.583, "As_d and Y_sv at 400 eV": -3.571, "As_sv_GW and Y_sv_GW at 900 eV": -3.588}}]}, "notes_on_the_results": {"doubts": ["At 1.4 Å a coupled-cluster amplitude is over 0.25, so one determinant describes the pair poorly, and MP2 and CCSD(T) are less sure there."]}, "run_times": ["a free atom's levels in PySCF, in r²SCAN and then Hartree–Fock, to choose its frozen core, 2 runs (1 atoms): 3 to 4 s each on 16 vCPUs (AMD EPYC, Intel Xeon).", "all-electron runs of a free atom in PySCF: a search of its configurations in r²SCAN, and then LDA, PBE0, ωB97M-V, Hartree–Fock, MP2 and CCSD(T), 2 runs (1 atoms): 27 to 101 s each on 16 vCPUs (AMD EPYC, Intel Xeon).", "all-electron runs of the pair at each distance in PySCF: a search of its configurations in r²SCAN, and then LDA, PBE0, ωB97M-V, Hartree–Fock, MP2 and CCSD(T) (2 atoms): 2,752 s on 32 vCPUs (AMD EPYC).", "a search of the pair's configurations, in all-electron Hartree–Fock in PySCF (2 atoms): 2,100 s on 16 vCPUs (AMD EPYC).", "all-electron runs of a free atom in PySCF, from each high-spin filling of its s and d orbitals: r²SCAN, LDA, PBE0, ωB97M-V, Hartree–Fock, MP2 and CCSD(T) (1 atoms): 120 s on 16 vCPUs (AMD EPYC).", "all-electron r²SCAN single points without spin in PySCF, of the pair and its atoms (2 atoms): 160 s on 16 vCPUs (AMD EPYC)."]}